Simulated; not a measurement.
{"formula": "RbLiOs2O8", "space_group": "C2/m", "property": "refractive index and optical absorption", "method": {"name": "r²SCAN by independent particles, moved to HSE06's gap, without excitons, local fields, phonons or spin–orbit coupling", "program": "dft", "known_error": "We have no test on magnets, and in our tests on 54 other crystals with direct gaps over 1.2 eV, it missed the refractive index measured below the gap by 3% on average."}, "notes": ["Spin–orbit coupling, which is left out, may change the gap and this spectrum.", "The onsets share the error of HSE06's gap. We have no test on such magnets, and in our tests on 44 magnetic insulators of 3d metals HSE06 missed the measured gap by 0.7 eV on average.", "The remaining notes are on the crystal's structure and ground state.", "r²SCAN can choose the wrong magnetic order, or give one to a crystal that really has none."], "caution": "Some of these results are doubtful; see the notes after them.", "structure": {"cell": {"a": 8.362, "b": 5.954, "c": 8.169, "beta": 95.99}, "sites": [["Rb", "2a", 0, 0, 0], ["Li", "2c", 0, 0, 0.5], ["Os", "4i", 0.3856, 0, 0.7033], ["O", "4i", 0.2455, 0, 0.5319], ["O", "4i", 0.3264, 0, 0.9015], ["O", "8j", 0.0084, 0.2489, 0.309]], "relaxed_in": "r²SCAN", "starting_structure": "a calculated one from the Alexandria database"}, "values": {"refractive_index_at_long_wavelengths": 1.93, "electronic_permittivity": 3.71, "refractive_index_at_589_nm": 2.0, "refractive_index_at_589_nm_by_polarisation": {"at 28° from a": 1.91, "at 42° from b": 2.03, "at 48° from b": 2.08}, "birefringence_at_long_wavelengths": 0.138, "birefringence_at_589_nm": 0.169, "abbe_number": null, "onset_of_direct_absorption_at_1_per_μm_eV": 1.89, "onset_above_band_gap_eV": 0.16, "onset_of_direct_absorption_at_10_per_μm_eV": 2.5, "direct_absorption_at_589_nm_per_μm": 1.3, "efficiency_of_an_ideal_solar_cell_0.5_μm_thick_by_direct_absorption_percent": 16.0}, "ground_state": {"method": "r²SCAN", "program": "dft", "energy_above_hull_meV_per_atom": 35, "magnetic_order": "antiferromagnetic"}, "notes_on_the_results": {"notes": ["Every transition is moved up by 1.25 eV, which makes the least direct gap 1.75 eV, as in HSE06. The band gap in HSE06 is 1.73 eV, and without phonons nothing is absorbed between the two.", "The transition across r²SCAN's least direct gap is forbidden or nearly so: its Kane energy 2|p|²/m is under 0.01 eV. No transition at that point up to 3.0 eV higher has a mean Kane energy of 1 eV.", "Some polarisation reaches 1 per μm at 1.78 eV, and at 1.93 eV all of them do, a spread of 0.16 eV. The first polarisation lies at 47° from a and the last at 25° from a, 73° apart.", "Up to 9 eV, the mean ε₂, smoothed by 0.1 eV, has 5 peaks, of which the lowest in energy and the most prominent are 1.1 at 2.5 eV, 7.2 at 5.5 eV, 3.8 at 7.1 eV and 3.6 at 8.2 eV.", "Light of 589 nm lies above the direct gap, so the index there is the real part of a complex one, which we haven't tested and which can change fast with the wavelength. The mean index doesn't rise from 656 nm to 486, where it is 2.04 and 1.68, so it has no Abbe number.", "Sunlight (AM1.5G) offers 21.7 mA/cm² above the band gap of 1.73 eV, of which a film 500 nm thick on a mirror, with no reflection at its front, absorbs 12.3. With only the radiative loss of a perfect absorber with that gap, a film's efficiency would be 16.0%. That is as uncertain as the absorption near the edge.", "The shift exceeds the gap that it corrects, so the strength of the absorption near the edge is uncertain. Where that absorption is strong, the index is uncertain too, even at long wavelengths. In a magnet one shift for all transitions is crude, and those within an ion's own shell, which colour many such crystals, are missing. If p, d or f levels of Os form a band edge, spin–orbit coupling mixes them, which can brighten a weak or forbidden transition, though not one that parity forbids, and can shrink the spread between polarisations.", "HSE06 can hold up moments and open a false gap in a compound of a 4d or 5d metal that is really a metal, as many ruthenates and molybdates are.", "The remaining notes are on the crystal's structure and ground state.", "In r²SCAN, a gap as narrow as this crystal's is often half the real one, or less."]}, "run_times": {"this_property": ["HSE06 single point with band energies (24 atoms, 16 k-points, bands at 4 k-points, spin-polarised): 73 s on 16 vCPUs (Intel Xeon).", "r²SCAN single point with independent-particle optics (24 atoms, 120 k-points, 194 bands, k·p interpolation between the k-points, spin-polarised): 6.1 min on 16 vCPUs (Intel Xeon).", "r²SCAN single point with independent-particle optics (24 atoms, 120 k-points, 1 k-point for the optics, 53 empty bands, spin-polarised): 32 s on 16 vCPUs (AMD EPYC).", "Together these used 2.1 vCPU-hours."]}}